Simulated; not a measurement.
{"formula": "VCo3", "space_group": "P6_3/mmc", "property": "relaxed structure and ground state", "method": {"name": "r²SCAN", "program": "dft", "in_general": "The crystal is relaxed with density functional theory in a plane-wave PAW code, using r²SCAN, a meta-GGA functional, with spin. DFT starts from a learned potential's guess (PET-MAD or PET-OMat) where that lies near the starting structure, and from the starting structure too where the guess goes far. A few collinear magnetic orders are tried wherever a moment survives, and the relaxation keeps the starting symmetry unless such an order lowers it. All this is at 0 K, for perfectly ordered crystals, without zero-point energy, spin–orbit coupling, a Hubbard U or long-range dispersion forces.", "caveats": ["In our tests r²SCAN made most magnetic metals' net moments too large, a few by over half. A weak moment can be several times too large, and even a large one may not be real.", "r²SCAN puts the magnetic metals Cr, Fe and Co too low in energy beside many of their compounds, so one that has been made can seem unstable, most of all where that element is among its competing phases. In our tests, the formation energies of CoSb, Co₂P, Zr₂Co, HfCo₂, FeGe, FeSi and Cr₃Si lay about 0.1 to 0.2 eV per atom above measured ones, but those of Pt's alloys with Cr or Fe (CrPt₃, FePt, FePt₃ and Fe₃Pt) lay about as far below."]}, "notes": ["r²SCAN puts the magnetic metals Cr, Fe and Co too low in energy beside many of their compounds, so one that has been made can seem unstable, most of all where that element is among its competing phases. In our tests, the formation energies of CoSb, Co₂P, Zr₂Co, HfCo₂, FeGe, FeSi and Cr₃Si lay about 0.1 to 0.2 eV per atom above measured ones, but those of Pt's alloys with Cr or Fe (CrPt₃, FePt, FePt₃ and Fe₃Pt) lay about as far below.", "In our tests r²SCAN made most magnetic metals' net moments too large, a few by over half. A weak moment can be several times too large, and even a large one may not be real."], "structure": {"cell": {"a": 4.978, "c": 12.136}, "sites": [["V", "2b", 0, 0, 0.25], ["V", "4f", "1/3", "2/3", 0.089], ["Co", "6h", 0.5042, 0.0084, 0.25], ["Co", "12k", 0.1664, 0.3328, 0.5827]], "relaxed_in": "r²SCAN", "starting_structure": "a calculated one from the Materials Project", "before_relaxation": {"space_group": "P6_3/mmc", "cell": {"a": 4.924, "c": 12.012}, "sites": [["V", "2b", 0, 0, 0.25], ["V", "4f", "1/3", "2/3", 0.089], ["Co", "6h", 0.5047, 0.0094, 0.25], ["Co", "12k", 0.1662, 0.3324, 0.5825]]}}, "values": {"volume_Å3_per_atom": 10.85, "density_g_per_cm3": 8.71, "formation_energy_eV_per_atom": -0.042, "cohesive_energy_eV_per_atom": 4.76, "band_gap_eV": 0.0, "magnetic_order": "ferrimagnetic", "net_spin_moment_μB_per_formula_unit": 1.88, "largest_atomic_spin_moment_μB": 1.21}, "notes_on_the_results": {"notes": ["Relaxed VCo₃: space group P6_3/mmc, 24 atoms in the primitive cell, 10.85 Å³ per atom, 8.71 g/cm³", "Neighbours: V1 has 12 Co at 2.49 Å [anticuboctahedron]. V2 has 12 Co (3 at 2.45, 6 at 2.49 and 3 at 2.53 Å) [cuboctahedron]. Co1 has 8 Co (2 at 2.43, 4 at 2.48 and 2 at 2.55 Å) and 4 V (2 at 2.45 and 2 at 2.49 Å) [anticuboctahedron]. Co2 has 8 Co (2 at 2.47, 2 at 2.48 and 4 at 2.49 Å) and 4 V (3 at 2.49 and 1 at 2.53 Å) [cuboctahedron]. The shortest V–V distance is 3.48 Å.", "Formation energy: −0.042 eV per atom, from bcc V (space group Im-3m) and ferromagnetic fcc Co (space group Fm-3m, lower in r²SCAN than its usual form).", "Cohesive energy: 4.76 eV per atom, from free atoms. The elements' own are V 4.67, Co 4.73. The calculated values leave out spin–orbit coupling, which lowers the cohesive energy of this crystal by 0.09 eV per atom, to 4.67. That estimate has only the changes in the elements' own cohesive energies.", "Magnetism: ferrimagnetic, with a net moment of 1.88 μB per formula unit (μ₀M = 0.506 T). Spins are parallel out to 2.43 Å, and opposed in all of the Co1–V2 pairs at 2.45 Å and in none of the Co2–Co2 pairs at 2.47 Å. The moments within atomic spheres, whose radii are about 0.4 of each atom's shortest bond and so grow with it, are V1 −1.21, V2 −1.10, Co1 1.08, Co2 1.20 μB.", "This is the lowest state found from 87 collinear starts. On the structure relaxed from parallel spins, rougher runs with fewer k-points give the states these energies in meV per V or Co atom, by the share of pairs that are opposed: this order (all of Co1–V2 at 2.45 Å, none of Co2–Co2 at 2.47 Å and none of V1–V1 at 6.07 Å), 0; all of Co1–V2 at 2.45 Å, half of Co2–Co2 at 2.47 Å and half of V1–V1 at 6.07 Å (0.6 to 1.1 μB on V), +13.5; 3/4 of Co1–V2 at 2.45 Å, half of Co2–Co2 at 2.47 Å and all of V1–V1 at 6.07 Å (0.2 to 1.0 μB on V), +27. Some spins of a parallel start turned over by themselves, so there is no relaxed parallel state to compare with. The list leaves out further states, from +31 up.", "Band gap (r²SCAN): none, so it is a metal. The density of states at the Fermi level, averaged over about 0.1 eV, is 0.73 per eV per atom. Its spin polarisation is 91%, in favour of the minority spin."]}, "run_times": {"this_calculation": ["r²SCAN single point (24 atoms, 50 k-points, spin-polarised): 73 s on 4 vCPUs (AMD EPYC).", "r²SCAN single point, 47 runs (24 atoms, 147 k-points, spin-polarised, light settings): 16 s to 7.9 min each on 16 vCPUs, summing to 1.8 h.", "r²SCAN single point, 35 runs (spin-polarised, light settings): from 1.8 min to 27 min (both of those: 24 atoms, 147 k-points) on 32 vCPUs, summing to 3.4 h.", "r²SCAN relaxation, 3 runs (spin-polarised): from 27 s (24 atoms, 192 k-points, 5 steps) to 89 s (48 atoms, 128 k-points, 6 steps) on 16 vCPUs, summing to 2.6 min.", "r²SCAN single point (24 atoms, 147 k-points, light settings): 11 s on 4 vCPUs (AMD EPYC).", "r²SCAN single point, 7 runs (spin-polarised): from 14 s (24 atoms, 147 k-points, light settings) to 1.9 min (48 atoms, 200 k-points) on 16 vCPUs (AMD EPYC), summing to 4.0 min.", "r²SCAN single point, with its SCF unconverged, 23 runs (spin-polarised, light settings): from 2.5 min to 20 min (both of those: 24 atoms, 147 k-points) on 16 vCPUs, summing to 2.8 h.", "r²SCAN single point with band energies (24 atoms, 400 k-points, bands at 104 k-points, spin-polarised): 64 s on 16 vCPUs (AMD EPYC).", "Together these used 186 vCPU-hours."]}}